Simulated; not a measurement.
{"formula": "ScMgIn6", "space_group": "P4/mmm", "property": "electric field gradients and quadrupole couplings", "method": {"name": "r²SCAN", "program": "dft", "known_error": "In our tests on 74 crystals, 83 quadrupole couplings of various elements lay typically 10% from the measured ones, and within 25% four times in five, though small ones can be far off."}, "notes": ["The gradients are for atoms at rest. Vzz is the tensor's principal value of largest size. A coupling is the size of eQVzz/h, for the isotope's tabulated quadrupole moment Q (Stone, IAEA, INDC(NDS)-0833, 2021). A site's number counts its element's sites in the structure's order.", "Spin–orbit coupling is left out, which can move the gradients at and beside In. In our tests it moved some heavy elements' by next to nothing, and Bi's in Bi₂Se₃ by over half."], "caution": "Some of these results are doubtful; see the notes after them.", "structure": {"cell": {"a": 6.479, "c": 4.457}, "sites": [["Sc", "1a", 0, 0, 0], ["Mg", "1c", 0.5, 0.5, 0], ["In", "2f", 0, 0.5, 0], ["In", "4k", 0.2506, 0.2506, 0.5]], "relaxed_in": "r²SCAN", "starting_structure": "a calculated one from the Alexandria database"}, "values": {"sites": {"Sc": {"Vzz_1e21_V_per_m2": 0.28, "asymmetry": 0.0, "isotope": "45Sc", "quadrupole_coupling_size_MHz": 1.49, "highest_NQR_line_MHz": 0.319}, "Mg": {"Vzz_1e21_V_per_m2": -0.38, "asymmetry": 0.0, "isotope": "25Mg", "quadrupole_coupling_size_MHz": 1.83, "highest_NQR_line_MHz": 0.548}, "In1": {"Vzz_1e21_V_per_m2": -10.5, "asymmetry": 0.07, "Vzz_axis": "at right angles to c (towards a neighbouring Sc)", "isotope": "115In", "quadrupole_coupling_size_MHz": 195, "highest_NQR_line_MHz": 32.6}, "In2": {"Vzz_1e21_V_per_m2": 6.91, "asymmetry": 0.08, "Vzz_axis": "at right angles to c", "isotope": "115In", "quadrupole_coupling_size_MHz": 129, "highest_NQR_line_MHz": 21.5}}}, "ground_state": {"method": "r²SCAN", "program": "dft", "energy_above_hull_meV_per_atom": 41, "magnetic_order": "none"}, "notes_on_the_results": {"notes": ["By Löwdin's projections, In1's p orbital along the axis of Vzz holds 0.80 electrons, and the two across it 0.67 each on average; In2's p orbital along the axis of Vzz holds 0.60 electrons, and the two across it 0.78 each on average. These counts move charge from anions to cations, so they compare only between sites with like neighbours, and to about 0.03 electron. In our tests an imbalance of under 0.2 electron followed the gradient poorly.", "At Sc and Mg, a coarser mesh of k-points may change the gradient by up to a quarter, or by 0.04 × 10²¹ V/m² where it is small."]}, "run_times": {"this_property": ["r²SCAN single point with electric field gradients (8 atoms, 2,106 k-points): 11 s on 16 vCPUs (AMD EPYC).", "r²SCAN single point with electric field gradients (8 atoms, 980 k-points): 20 s on 4 vCPUs (AMD EPYC).", "r²SCAN single point (8 atoms, 448 k-points): 23 s on 4 vCPUs (AMD EPYC).", "Together these used 5.8 vCPU-minutes."]}}